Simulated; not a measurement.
{"formula": "MgPd6Au5", "space_group": "Immm", "property": "plasma frequency and Fermi velocity", "method": {"name": "r²SCAN", "program": "The DFT code and BoltzTraP2 26.3.1", "known_error": "In our tests on 28 metals, its plasma frequencies missed the measured ones by 13% in the median and were mostly too high, most of all in the magnets Fe and FeSn, at 1.7 and 2.6 times the measured."}, "notes": ["BoltzTraP2 interpolated the bands from 3312 irreducible k-points. The sums over the Fermi surface are at 300 K, without spin–orbit coupling. The plasma frequency is Drude's, unscreened. All electrons are taken to have one mean free path λ, which isn't calculated. Correlations that make electrons heavier are left out."], "structure": {"cell": {"a": 4.118, "b": 7.612, "c": 12.305}, "sites": [["Mg", "2a", 0, 0, 0], ["Pd", "4h", 0, 0.2526, 0.5], ["Pd", "8l", 0, 0.2481, 0.1657], ["Au", "2d", 0.5, 0, 0.5], ["Au", "4i", 0, 0, 0.3333], ["Au", "4j", 0.5, 0, 0.1645]], "relaxed_in": "r²SCAN", "starting_structure": "a calculated one from the Alexandria database"}, "values": {"plasma_frequency_eV": 5.0, "rms_fermi_velocity_1e5_m_per_s": 5.91, "resistivity_times_mean_free_path_1e-16_ohm_m2": 13.6, "lowest_plasma_frequency_eV": 4.76, "highest_plasma_frequency_eV": 5.36, "resistivity_times_mean_free_path_along_best_axis_1e-16_ohm_m2": 12.6, "resistivity_times_mean_free_path_along_worst_axis_1e-16_ohm_m2": 14.2}, "ground_state": {"method": "r²SCAN", "program": "dft", "energy_above_hull_meV_per_atom": 10, "magnetic_order": "none"}, "notes_on_the_results": {"notes": ["The plasma frequency is 5.36 eV along b, 4.86 along a and 4.76 along c, with a root mean square of 5.00. On their own k-mesh, these sums have 0.44 states per eV and atom at the Fermi level.", "The resistivity times λ is 12.6 × 10⁻¹⁶ Ω m² along b, 14.0 along c and 14.2 along a, with a harmonic mean of 13.6."]}, "run_times": {"this_property": ["r²SCAN single point with band energies, 13 runs (12 atoms, 288 k-points): from 16 s (bands at 76 k-points) to 59 s (bands at 828 k-points) on 16 vCPUs, summing to 8.4 min.", "BoltzTraP2, band interpolation and Boltzmann transport, 4 runs (12 atoms, 9 bands): from 12 s (76 irreducible k-points) to 22 s (1,272 irreducible k-points) on 4 vCPUs (Intel Xeon), summing to 66 s.", "BoltzTraP2, band interpolation and Boltzmann transport (12 atoms, 9 bands, 3,312 irreducible k-points): 53 s on 32 vCPUs (AMD EPYC).", "Together these used 2.8 vCPU-hours."]}}